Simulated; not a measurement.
{"formula": "SiO2", "space_group": "P4_2/mnm", "property": "spin–orbit splittings at the band edges", "method": {"name": "r²SCAN with spin–orbit coupling", "program": "dft", "known_error": "In our tests on 11 semiconductors with no atom heavier than tellurium, r²SCAN's split-off energies were typically 5% under the measured ones (in Carrier and Wei, arXiv:cond-mat/0403409), while its gaps are usually too narrow, and its spin splittings have had only one test against measurement (Sakano et al., arXiv:1205.3005)."}, "notes": ["The bands, and so the gap, were made self-consistent with spin–orbit coupling, with no atom moved.", "The crystal has an inversion, which with time reversal keeps every level twofold, so no band's spins are split.", "The remaining notes are on the crystal's structure and ground state.", "The measured crystal that matches it was made under high pressure, and may be only metastable at normal pressure.", "A real form can lie above another if it is made at high pressure or temperature. DFT can also misrank two forms, as r²SCAN puts rutile above anatase, and hcp Co above bcc.", "The gap in r²SCAN is typically 20 to 30% too narrow, by our tests."], "caution": "The crystal's structure or ground state is in some doubt; see the notes after the results.", "values": {"r²SCAN_gap_without_the_coupling_eV": 6.51, "r²SCAN_gap_with_the_coupling_eV": 6.51, "valence_top_at": "Γ", "conduction_bottom_at": "Γ", "valence_spin_splitting_meV": 0, "valence_spin_splitting_coefficient_α_eV_Å": 0, "conduction_spin_splitting_meV": 0, "conduction_spin_splitting_coefficient_α_eV_Å": 0}, "measured": ["Measured: optical gap 8.75 eV (single crystal, 290 K, optical absorption threshold)."], "structure": {"cell": {"a": 4.185, "c": 2.669}, "sites": [["Si", "2a", 0, 0, 0], ["O", "4f", 0.3061, 0.3061, 0]], "relaxed_in": "r²SCAN", "starting_structure": "a measured one from the Crystallography Open Database"}, "ground_state": {"method": "r²SCAN", "program": "dft", "energy_above_hull_meV_per_atom": 143, "magnetic_order": "none"}, "notes_on_the_results": {"notes": ["Without the coupling, neither edge is a threefold level that lies clear of the other bands, so no split-off energy is given.", "The remaining notes are on the crystal's structure and ground state.", "The crystal lies 143 meV per atom above another structure of this formula, a measured one (COD 9005017) in space group P3_221."]}, "run_times": {"this_property": ["r²SCAN+SOC single point with band energies (6 atoms, 180 k-points, with a search for the band edges over many further k-points): 7 s on 4 vCPUs (AMD EPYC)."]}}